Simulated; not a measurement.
{"fragment": "CCHCHC", "formula": "C4H2", "face": "Mo(110)", "about": "Part of a network of reactions for the thermal atomic layer deposition of Mo on itself. The slab was cut from the crystal at rev-vdW-DF2's lattice (a = 3.149 Å), and is 6.7 Å thick, with its lowest 50% of atoms held. In rev-vdW-DF2's tests of this slab with Cl, CO and an adatom, a finer k-mesh than the energies' moved an energy of adsorption by up to 0.03 eV (1.5%), a wider cell (where the site was the same) by 0.02 eV (0.8%), and more held layers by 0.02 eV (0.9%), where the percentages are of those energies' mean size. ", "method": "Plane-wave PAW DFT. rev-vdW-DF2 made the structures and vibrations, from starts that learned potentials proposed, and r²SCAN+rVV10, optB88-vdW and RPBE are single points on those structures. optB88-vdW is close kin to rev-vdW-DF2, so their agreement shows little, and RPBE has no dispersion, so it binds large fragments too weakly. A star marks what is adsorbed. Each fragment is alone in its cell on a clean face, where a film that grows is crowded and rough. Energies are electronic, with no zero-point energy unless they say so. The slab is Mo64, with its lowest 32 atoms held, in a cell of 1.12 nm² by 22.5 Å, with a dipole correction. Its k-mesh is 2×2 shifted for structures and 3×3 for energies, which are extrapolated from a Gaussian smearing of 0.2 eV. Each energy had a search for lower electronic states. rev-vdW-DF2's also tested for a magnet, and the other methods have spin only where it found one. Free molecules and solids were relaxed in rev-vdW-DF2 too, in cells and meshes of their own, and each method has one cutoff for them and the slab. Atoms count as bonded within 1.22 times the sum of their covalent radii plus 0.1 Å, and hollows of different stacking aren't told apart. Wavenumbers are with the slab held still, so by the reduced mass the stretch of a bond to one of its atoms is too low, by up to about half where that atom is much the lighter.", "search": "The learned potential PET-MAD relaxed 112 starts, which were made by docking it at random sites. It then tried 64 changes to the lowest. Another learned potential relaxed 144 more starts. DFT relaxed 2 of the proposed structures.", "known_errors": ["Against 9 binding energies of H, O and small molecules on Ru, Rh and Ir, derived from measurements, the mean absolute error was 0.33 eV (29% of the mean size) in rev-vdW-DF2, 0.49 (43%) in r²SCAN+rVV10, 0.33 (29%) in optB88-vdW and 0.29 (25%) in RPBE. In rev-vdW-DF2, all of them were too strong. RPBE's error is mostly that of NH₃ and two alkanes, which it binds too weakly or not at all. In rev-vdW-DF2, 7 differences between them of over 0.2 eV (0.61 on average) were 25% off, and 100% had the right sign. So rev-vdW-DF2 missed our pass mark (0.2 eV and 25%, with differences under 50% off and 85% right in sign). Trends between faces are barely tested. No measured case had a halogen, a precursor or a large ligand, or was on Mo or a compound.", "A random 75 early fragments were searched again, about three times as hard and from another seed. In rev-vdW-DF2 that found a state over 0.1 eV lower (3% of a mean formation energy) in 6 of them, by at most 0.8 eV. The larger ones among them had had about 50 to 65 starts on PET-MAD, where later ones have 112."], "first_starts_that_became_something_else_on_PET-MAD": {"2 CHC*": 18, "CHCCHC*": 1, "CCHCC* + H*": 1}, "formation_energy_eV": {"reaction": "4 CH4(g) → CCHCHC* + 7 H2(g)", "rev-vdW-DF2": 2.98, "r²SCAN+rVV10": 3.38, "optB88-vdW": 3.06, "RPBE": 4.27, "range": "1.29 eV, 38% of their mean size (0.40 eV without RPBE)", "signs": "agree"}, "in_rev-vdW-DF2": {"bonded": "C to 3 Mo (×2); C to 2 Mo; C to 1 Mo", "bonds_to_the_slab_Å": {"C1–Mo(s)": [2.1, 2.14, 2.15], "C2–Mo(s)": [2.56, 2.68], "C4–Mo(s)": [2.32], "C6–Mo(s)": [2.02, 2.19, 2.33]}, "own_bonds_Å": {"C1–C2": 1.44, "C2–H3": 1.1, "C2–C4": 1.45, "C4–H5": 1.1, "C4–C6": 1.42}, "bader_charge_e": -1.84, "bader_charges_e": {"C1": -0.84, "C2": -0.13, "H3": 0.05, "C4": -0.12, "H5": 0.05, "C6": -0.85}, "work_function_eV": {"clean": 4.84, "with_it": 4.65}, "d_band_centre_of_the_bonded_atoms_when_clean_eV": -0.21, "largest_move_of_a_slab_atom_Å": 0.16, "wavenumbers_cm-1": "162 217 273 340 404 426 455 502 723 759 831 996 1123 1182 1281 1340 2985 3028", "poses_and_their_eV_above_it_on_the_structures_mesh": [["C to 4 Mo (×2); C to 1 Mo (×2)", -0.01], ["C to 3 Mo (×2); C to 2 Mo; C to 1 Mo", 0.0]], "structure_Å": "C1 0.00 0.00 1.34; C2 1.12 -0.34 2.17; H3 1.54 0.38 2.89; C4 1.58 -1.71 2.27; H5 2.30 -1.96 3.06; C6 1.03 -2.67 1.39; Mo(s) -0.51 -1.60 0.02; Mo(s) -1.38 1.02 0.13; Mo(s) 1.36 1.03 0.02; Mo(s) 2.37 -1.51 0.11; Mo(s) 0.45 -4.11 0.10"}, "run_times": ["a search for a fragment's poses with the learned potential PET-MAD (70 atoms): 234 s on 16 vCPUs (AMD EPYC).", "relaxations with a learned potential, and not DFT (70 atoms): 12 s on one shared H100.", "rev-vdW-DF2 relaxation of a slab, 3 runs (64 to 70 atoms): 29 to 73 s each on 16 vCPUs (AMD EPYC).", "rev-vdW-DF2 single point on a slab, with a search for lower electronic states, 4 runs (64 to 70 atoms): 19 to 257 s each on 16 vCPUs (AMD EPYC).", "r²SCAN+rVV10 single point on a slab, with a search for lower electronic states, 2 runs (64 to 70 atoms): 115 to 123 s each on 16 vCPUs (AMD EPYC).", "optB88-vdW single point on a slab, with a search for lower electronic states, 2 runs (64 to 70 atoms): 37 to 45 s each on 16 vCPUs (AMD EPYC).", "RPBE single point on a slab, with a search for lower electronic states, 2 runs (64 to 70 atoms): 32 to 35 s each on 16 vCPUs (AMD EPYC).", "rev-vdW-DF2 force constants of an adsorbate by finite differences in the DFT code (70 atoms): 435 s on 16 vCPUs (AMD EPYC)."]}